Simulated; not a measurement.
{"formula": "Cu2O", "space_group": "I4_1/amd", "property": "spin–orbit splittings at the band edges", "method": {"name": "r²SCAN with spin–orbit coupling", "program": "dft", "known_error": "In our tests on 11 semiconductors with no atom heavier than tellurium, r²SCAN's split-off energies were typically 5% under the measured ones (in Carrier and Wei, arXiv:cond-mat/0403409), while its gaps are usually too narrow, and its spin splittings have had only one test against measurement (Sakano et al., arXiv:1205.3005)."}, "notes": ["The bands, and so the gap, were made self-consistent with spin–orbit coupling, with no atom moved.", "The crystal has an inversion, which with time reversal keeps every level twofold, so no band's spins are split.", "Coordinates of k are in the reciprocal axes of the conventional cell.", "The remaining notes are on the crystal's structure and ground state.", "r²SCAN binds monovalent Cu in oxides too weakly against divalent Cu and the metal, by about 0.1 eV for each Cu atom in our test against measurement. So it makes Cu₂O unstable against CuO and Cu, though the real one is stable.", "r²SCAN puts Cu's and Ag's filled d levels too high, so such a compound's gap is typically 0.8 to 1.5 eV too narrow, and can close."], "caution": "The crystal's structure or ground state is in some doubt; see the notes after the results.", "values": {"r²SCAN_gap_without_the_coupling_eV": 0.36, "r²SCAN_gap_with_the_coupling_eV": 0.36, "valence_top_at": "near k = (0.43, 0.29, 0.62)", "conduction_bottom_at": "Γ", "valence_spin_splitting_meV": 0, "valence_spin_splitting_coefficient_α_eV_Å": 0, "conduction_spin_splitting_meV": 0, "conduction_spin_splitting_coefficient_α_eV_Å": 0}, "measured": ["Measured on Cu2O (Pn-3m): band gap 2.1 eV (298 K).", "Measured on Cu2O (Pn-3m): band gap 2.2 eV (direct).", "Measured on Cu2O (cuprite, Pn-3m): band gap 2.17 eV (single crystal, 1.2 K, optical absorption)."], "structure": {"origin_choice": 2, "cell": {"a": 3.702, "c": 10.151}, "sites": [["Cu", "8e", 0, 0.25, 0.1538], ["O", "4a", 0, 0.75, 0.125]], "relaxed_in": "r²SCAN", "starting_structure": "a calculated one from the Open Quantum Materials Database"}, "ground_state": {"method": "r²SCAN", "program": "dft", "energy_above_hull_meV_per_atom": 126, "magnetic_order": "none"}, "notes_on_the_results": {"notes": ["Without the coupling, neither edge is a threefold level that lies clear of the other bands, so no split-off energy is given.", "The remaining notes are on the crystal's structure and ground state.", "The crystal's relaxation began in space group P4_32_12 with 12 atoms in the primitive cell, and ended within 0.03 Å of the higher symmetry of space group I4_1/amd.", "Another structure of this formula, a measured one (COD 9007497) in space group Pn-3m, lies 100 meV per atom below the crystal."]}, "run_times": {"this_property": ["r²SCAN+SOC single point with band energies (6 atoms, 200 k-points, with a search for the band edges over many further k-points): 12 s on 16 vCPUs (AMD EPYC)."]}}